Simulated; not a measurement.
{"formula": "Eu2HoTaO6", "space_group": "P2_1/c", "property": "orbital make-up of the electronic states", "method": {"name": "r²SCAN, with Löwdin's projections of the states", "program": "our DFT code", "known_error": "In our tests on 61 crystals, our DFT code and VASP agreed within 0.05 eV on a centre and 1 point on a share nine times in ten, but another choice of orbitals often changes a share by 10 to 60% of itself, and typically moves a centre by 0.1 eV, or by 0.3 for an early metal's d and 0.7 for a metal's p."}, "notes": ["Our DFT code projects the states on free atoms' orbitals, made orthogonal by Löwdin's method, and our own script averages over energy, so counts and shares are approximate.", "A shell's centre is the mean energy of the middle 80% of its filled states, over all its element's atoms, and its marks are the means around their 10% and 90% points. Its count includes its share of the bonds, so a formally empty shell has one too.", "What a shell has below the lowest energy that is counted, as in the 2s bands of N, O and F, is left out, so its count can be short.", "Energies are from the valence-band top, and states are counted down to −12 eV. A shell may have gaps between its marks, so its centre is a mean and needn't be a level. Weight in a distant band can pull a mark far out, and the centre too.", "The shares of the highest filled and the lowest empty state are means over any states that are degenerate with them. Those within 0.3 eV can differ, since a flatter band nearby can outweigh that state.", "The rest of the states lies in shells that aren't named, such as most elements' outer s, or in no orbital, as between the atoms. Most metals' empty p shells aren't projected on, so their neighbours' counts and shares take in part of that weight.", "The d shells of Eu and Ho are wide enough to take in part of the neighbours' states, so their weight in the filled states can be too high.", "These states are calculated without spin–orbit coupling, which would split Eu 4f and Ta 5d.", "The remaining notes are on the crystal's structure and ground state.", "Ho is calculated as trivalent, with its 4f electrons held in the core, so their moment and levels are left out. Its PAW file is pslibrary's, regenerated with an added f projector that was set by agreement with VASP.", "r²SCAN can make the volume of a compound of divalent Eu 5% too small.", "r²SCAN puts europium's filled 4f states too high, so the real gap may be much wider than r²SCAN's.", "r²SCAN can choose the wrong magnetic order, or give one to a crystal that really has none."], "caution": "The crystal's structure or ground state is in some doubt; see the notes after the results.", "values": {"filled_shells": {"Eu 5d": {"electrons_per_atom": 0.8, "centre_eV": -5.88, "lower_mark_eV": -7.4, "upper_mark_eV": -4.1}, "Eu 4f": {"electrons_per_atom": 6.9, "centre_eV": -0.09, "lower_mark_eV": -0.2, "upper_mark_eV": 0.0}, "Ho 5d": {"electrons_per_atom": 1.2, "centre_eV": -6.16, "lower_mark_eV": -7.6, "upper_mark_eV": -4.0}, "Ta 5d": {"electrons_per_atom": 2.4, "centre_eV": -7.04, "lower_mark_eV": -7.7, "upper_mark_eV": -5.0}, "O 2p": {"electrons_per_atom": 4.9, "centre_eV": -5.6, "lower_mark_eV": -7.4, "upper_mark_eV": -4.3}}, "shares_within_0.3_eV_of_the_valence_band_top_percent": {"Eu 4f": 97, "O 2p": 1, "Ta 5d": 1}, "shares_within_0.3_eV_of_the_conduction_band_bottom_percent": {"Ta 5d": 54, "Ho 5d": 19, "Eu 4f": 10, "O 2p": 8, "Eu 5d": 8, "the rest": 2}, "shares_of_the_highest_filled_state_percent": {"Eu 4f": 97, "O 2p": 2, "Eu 5d": 1}, "shares_of_the_lowest_empty_state_percent": {"Ta 5d": 52, "Ho 5d": 24, "Eu 5d": 11, "Eu 4f": 6, "O 2p": 6, "the rest": 1}}, "structure": {"cell": {"a": 5.75, "b": 5.871, "c": 9.983, "beta": 124.93}, "sites": [["Eu", "4e", 0.2621, 0.0456, 0.7497], ["Ho", "2a", 0, 0, 0], ["Ta", "2d", 0.5, 0, 0.5], ["O", "4e", 0.1738, 0.0275, 0.2649], ["O", "4e", 0.2694, 0.6962, 0.0464], ["O", "4e", 0.3582, 0.2233, 0.0509]], "relaxed_in": "r²SCAN", "starting_structure": "a calculated one from the Materials Project"}, "ground_state": {"method": "r²SCAN", "program": "our DFT code", "energy_above_hull_meV_per_atom": 0, "magnetic_order_without_the_4f_moments_of_Ho": "antiferromagnetic"}, "notes_on_the_results": {"notes": ["The remaining notes are on the crystal's structure and ground state.", "Learned potentials relaxed some other structures of this formula and put them higher, and DFT didn't calculate them, so one may still be lower.", "Going by its formulas, the lowest mixture of competing phases holds more trivalent Eu than the crystal does. r²SCAN binds that ion too weakly, and so puts the crystal too low against that mixture.", "A further run in VASP shows that spin–orbit coupling may open, close or invert a gap in the ground state."]}, "run_times": {"this_property": ["Our DFT code, r²SCAN single point with density of states (20 atoms, 100 k-points, 700-point k-mesh for the density of states, spin-polarised): 3.8 min on 16 vCPUs (AMD EPYC)."]}}